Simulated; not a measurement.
{"formula": "Ba2GeTe2S2", "space_group": "P2_1/m", "property": "Seebeck coefficient against doping and temperature", "of": {"carriers": "electrons"}, "method": {"name": "Boltzmann equation at a constant relaxation time, on HSE06's bands with spin–orbit coupling, as our own script fitted them to its levels and r²SCAN's", "program": "The DFT code and BoltzTraP2 26.3.1", "known_error": "In our only tests with gaps over 1 eV in r²SCAN, on three oxides and TiCoSb, whose gaps reach 2.2 eV, it fell short of all 14 measured coefficients, typically by a third. Our checks add no k-points between the lines that a note describes, so a value can occasionally be off by several times what they show, above all where many bands cross near an edge, as in a supercell."}, "notes": ["Each mass is that of one parabolic band with as many electrons and the same conductivity or Seebeck coefficient.", "The values without an axis are for grains of all orientations side by side. In so low a symmetry the axes are the conductivity's principal ones, which are found anew at each doping and temperature.", "While one sign of carrier conducts, the coefficient depends on how the relaxation time changes with energy, and not on its length. The second set of values has scattering in proportion to the density of states, which in doped crystals missed measurements by more, nearly always falling short, and sometimes had the wrong sign.", "Doping only moves the Fermi level in the static crystal's bands, which is crude at 10²¹ per cm³. Phonon drag and polarons are left out, and whether the crystal can be so doped or so heated isn't calculated.", "The remaining notes are on the crystal's structure and ground state.", "Without spin–orbit coupling, a narrow gap in r²SCAN+rVV10 of a compound of Sb, Te, Hg or Tl can be too wide as well as too narrow.", "With spin–orbit coupling a gap in r²SCAN+rVV10 is usually too narrow, so it needn't be nearer the real one than the gap without."], "values": {"net_doping_per_cm3": [1e+18, 1e+19, 1e+20, 1e+21], "seebeck_coefficient_microvolt_per_K": {"300 K": [-447, -254, -102, -26], "600 K": [-552, -356, -177, -55], "900 K": [-614, -417, -228, -81]}, "seebeck_coefficient_with_scattering_by_density_of_states_microvolt_per_K": {"300 K": [-392, -201, -53, -6], "600 K": [-483, -288, -114, -13], "900 K": [-542, -345, -160, -27]}, "seebeck_coefficient_by_axis_microvolt_per_K": {"best conducting": {"300 K": [-449, -256, -104, -28], "600 K": [-557, -360, -182, -59], "900 K": [-620, -422, -234, -86]}, "second": {"300 K": [-444, -251, -100, -14], "600 K": [-546, -350, -170, -31], "900 K": [-600, -403, -213, -51]}, "third": {"300 K": [-437, -243, -83, -27], "600 K": [-528, -331, -151, -51], "900 K": [-587, -390, -203, -70]}}, "conductivity_over_relaxation_time_1e18_per_ohm_m_s": {"300 K": [0.057, 0.57, 5.4, 41], "600 K": [0.054, 0.53, 5.1, 40], "900 K": [0.05, 0.5, 4.8, 38]}, "conductivity_over_relaxation_time_by_axis_1e18_per_ohm_m_s": {"best conducting": {"300 K": [0.13, 1.3, 12, 100], "600 K": [0.12, 1.2, 12, 100], "900 K": [0.12, 1.2, 11, 95]}, "second": {"300 K": [0.025, 0.24, 2.2, 14], "600 K": [0.022, 0.22, 2.1, 13], "900 K": [0.02, 0.2, 1.9, 12]}, "third": {"300 K": [0.02, 0.2, 1.7, 8.4], "600 K": [0.016, 0.16, 1.4, 8.2], "900 K": [0.013, 0.13, 1.2, 7.7]}}, "undoped_seebeck_coefficient_microvolt_per_K": {"900 K": -209}, "undoped_seebeck_coefficient_with_scattering_by_density_of_states_microvolt_per_K": {"900 K": -98}, "undoped_seebeck_coefficient_by_axis_microvolt_per_K": {"best conducting": {"900 K": -717}, "second": {"900 K": 533}, "third": {"900 K": 111}}, "undoped_conductivity_over_relaxation_time_1e18_per_ohm_m_s": {"900 K": 0.00048}, "undoped_conductivity_over_relaxation_time_by_axis_1e18_per_ohm_m_s": {"best conducting": {"900 K": 0.0008}, "second": {"900 K": 0.00047}, "third": {"900 K": 0.00018}}, "undoped_carriers_of_each_sign_per_cm3": {"900 K": 5800000000000000.0}, "fermi_level_above_the_conduction_band_bottom_eV": {"300 K": [-0.07, 0.0, 0.1, 0.38], "600 K": [-0.2, -0.07, 0.07, 0.37], "900 K": [-0.35, -0.17, 0.03, 0.35]}, "conductivity_mass_in_electron_masses": {"300 K": [0.49, 0.49, 0.52, 0.68], "600 K": [0.52, 0.53, 0.55, 0.7], "900 K": [0.57, 0.57, 0.58, 0.74]}, "seebeck_mass_in_electron_masses": {"300 K": [0.7, 0.7, 0.79, 0.88], "600 K": [0.79, 0.79, 0.85, 0.93], "900 K": [0.85, 0.85, 0.88, 0.94]}, "highest_power_factor_over_relaxation_time_1e10_W_per_m_K2_s": {"300 K": 5.9, "600 K": 18, "900 K": 31}, "doping_at_that_power_factor_per_cm3": {"300 K": 2e+20, "600 K": 2e+20, "900 K": 3e+20}, "seebeck_coefficient_at_that_power_factor_microvolt_per_K": {"300 K": -73, "600 K": -125, "900 K": -141}, "with_a_coefficient_of_at_least_100_microvolt_per_K": {"highest_power_factor_over_relaxation_time_1e10_W_per_m_K2_s": {"300 K": 5.6}, "doping_at_that_power_factor_per_cm3": {"300 K": 1e+20}, "seebeck_coefficient_at_that_power_factor_microvolt_per_K": {"300 K": -100}}, "gap_of_these_bands_eV": 1.49}, "structure": {"cell": {"a": 7.319, "b": 7.034, "c": 9.111, "beta": 108.2}, "sites": [["Ba", "2e", 0.2117, 0.25, 0.0529], ["Ba", "2e", 0.2097, 0.25, 0.5521], ["Ge", "2e", 0.7841, 0.25, 0.1963], ["Te", "2e", 0.6121, 0.25, 0.4032], ["Te", "2e", 0.6139, 0.25, 0.9036], ["S", "4f", 0.0144, 0.504, 0.7519]], "relaxed_in": "r²SCAN+rVV10", "starting_structure": "a calculated one from the Open Quantum Materials Database"}, "ground_state": {"method": "r²SCAN+rVV10", "program": "dft", "energy_above_hull_meV_per_atom": 0, "magnetic_order": "none"}, "notes_on_the_results": {"notes": ["The bands are r²SCAN's, corrected by a fit to HSE06's own levels at 36 k-points. Near the edges the fit misses a point that is left out of it by about 1 meV, on average.", "The bands have a gap of 1.49 eV, against a gap of 1.08 eV in r²SCAN with spin–orbit coupling.", "Within 0.3 eV of their bottom, the conduction bands have minima at the zone-boundary point k = (0.5, 0, 0) (one valley). Here k is in the reciprocal axes of the conventional cell. Valleys with a barrier of under 15 meV between them count as one. Where two bands cross, the interpolation can make the crossing look like a valley.", "The sums count the calculated bands' states within 1.2 eV of the band edges, with BoltzTraP2's limit on the Fermi function's argument (fd._FD_XMAX) set to 60. For the second set, our script finds the mean squared velocity at each energy in bins of 0.005 meV, on up to eight randomly shifted k-meshes.", "BoltzTraP2 interpolated the bands from 1,082 k-points that symmetry leaves distinct, and misses further points near the edges by about 1 meV. The crystal's lattice planes lie up to 8.7 Å apart, so each k-point near a band edge was put on a line of 12 across the zone, at right angles to those planes. As a check, the sums were repeated with lines of half as many, and with a Fourier series that is smoother from one line to the next, each time with other random shifts. That changes the given tables of Seebeck coefficients and conductivities by 1% or less, with a coefficient's size taken as at least 86 μV/K and at most 500.", "The undoped values hang on the gap, and the coefficient above all on the assumption that electrons and holes have the same relaxation time. At 900 K they hold only for a perfect crystal, since a real one's defects can outnumber so few carriers. At 300 and 600 K so few carriers cross the gap that they aren't given.", "The highest power factor is sought among the dopings of 10¹⁷ to 10²¹ per cm³ that give the coefficient the carriers' own sign, and leave the Fermi level within 0.5 eV of the gap. At 300 K its coefficient is under 100 μV/K in size, so the carriers' own conduction of heat would leave a poor thermoelectric."]}, "run_times": {"this_property": ["r²SCAN single point (14 atoms, 24 k-points): 14 s on 4 vCPUs (AMD EPYC).", "r²SCAN single point (14 atoms, 90 k-points): 10 s on 16 vCPUs (AMD EPYC).", "r²SCAN single point with band energies (14 atoms, 24 k-points, bands at 76 k-points): 15 s on 16 vCPUs (AMD EPYC).", "r²SCAN single point with band energies (14 atoms, 24 k-points, bands at 21 k-points): 22 s on 4 vCPUs (AMD EPYC).", "r²SCAN+SOC single point with band energies, 6 runs (14 atoms, 24 k-points): from 23 s (bands at 6 k-points) to 3.3 min (bands at 95 k-points) on 16 vCPUs (Intel Xeon), summing to 10 min.", "Gaussian-process model of a hybrid's correction to the bands, 3 runs: 2 s each on 4 vCPUs (AMD EPYC), summing to 6 s.", "HSE06+SOC single point with band energies, 3 runs (14 atoms, 12 k-points, light settings): from 87 s (bands at 9 k-points) to 2.0 min (bands at 12 k-points) on 32 vCPUs (Intel Xeon), summing to 5.2 min.", "r²SCAN+SOC single point with band energies, 8 runs (14 atoms, 24 k-points): from 53 s to 2.8 min (both of those: bands at 96 k-points) on 16 vCPUs (Intel Xeon), summing to 14 min.", "BoltzTraP2, band interpolation and Boltzmann transport, 3 runs (14 atoms, 8 bands): from 7 s to 9 s (both of those: 1,082 irreducible k-points) on 4 vCPUs (AMD EPYC), summing to 24 s.", "BoltzTraP2, band interpolation and search for valleys (14 atoms, 8 bands, 318 irreducible k-points): 2 s on 4 vCPUs (AMD EPYC).", "Together these used 9.4 vCPU-hours."]}}